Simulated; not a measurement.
{"formula": "V6CrRu5", "space_group": "Immm", "property": "magnetic moments under pressure", "method": {"name": "r²SCAN, from cells of slightly less and more volume with the shape and atoms relaxed, at 0 K", "program": "dft", "known_error": "In our tests of r²SCAN on three strongly magnetic metals, the net moment's fall with pressure was within 12% of the measured one in two of them, but three times too small in YFe₂, and in 29 crystals whose d ln m/d ln V was 1 or more, another meta-GGA found no magnetic order in half, and typically differed by a factor of two in the rest."}, "notes": ["The remaining notes are on the crystal's structure and ground state.", "r²SCAN puts the magnetic metals Cr, Fe and Co too low in energy beside many of their compounds, so one that has been made can seem unstable, most of all where that element is among its competing phases.", "r²SCAN can give a metal moments that are too large, or that the real one lacks, and can choose the wrong order."], "structure": {"cell": {"a": 4.21, "b": 5.964, "c": 12.68}, "sites": [["V", "4g", 0, 0.2429, 0], ["V", "8l", 0, 0.2548, 0.3378], ["Cr", "2b", 0, 0.5, 0.5], ["Ru", "2c", 0.5, 0.5, 0], ["Ru", "4i", 0, 0, 0.1694], ["Ru", "4j", 0.5, 0, 0.3319]], "relaxed_in": "r²SCAN", "starting_structure": "a calculated one from the Alexandria database"}, "values": {"log_moment_slope_with_log_volume": 5.61, "hydrostatic_bulk_modulus_GPa": 227}, "ground_state": {"method": "r²SCAN", "program": "dft", "energy_above_hull_meV_per_atom": 5, "magnetic_order": "ferrimagnetic"}, "notes_on_the_results": {"notes": ["With 2% less and more volume (steps of 0.02 in ln V), and the shape and atoms relaxed, in the same magnetic order, the pressure changes by +4.81 and −4.27 GPa, which is a bulk modulus of 227 GPa. Each 1% of volume changes a by 0.33%, b by 0.33% and c by 0.33%.", "The integral of the spin density's size, which is 0.70 μB per atom, changes by −10.74% when squeezed and by +11.70% when stretched, so d ln m/d ln V is 5.61. The net moment changes by −0.136 and +0.158 μB per formula unit."]}, "run_times": {"this_property": ["r²SCAN relaxation in a fixed cell, 6 runs (12 atoms, 540 k-points, spin-polarised): from 30 s (3 steps) to 85 s (4 steps) on 16 vCPUs, summing to 5.2 min."]}}